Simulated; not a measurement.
{"property": "XPS core-level shifts at a defect", "host": "monoclinic ZrO₂", "formula": "ZrO2", "space_group": "P2_1/c", "defect": "Ta on a site of Zr next to Y on a site of Zr", "symbol": "Ta_Zr–Y_Zr(0)", "charge": 0, "series": ["Core-level shifts of Ta in monoclinic ZrO₂", "Core-level shifts of Y in monoclinic ZrO₂", "Core-level shifts of the host's atoms around a guest on a site of Zr next to Y on a site of Zr in monoclinic ZrO₂"], "method": "Every value is calculated by DFT, and not measured, in the plane-wave PAW program VASP 6.6.1. The cell has 144 sites, on a lattice from r²SCAN in our DFT code, with one mean-value k-point, a cutoff of 410 eV and the PAW files O, Ta_pv, Y_sv and Zr_sv. The start is the lowest state of this charge in an earlier search of many sites, shapes and spins, in r²SCAN and HSE06. Its relaxation is in the meta-GGA r²SCAN, as a closed shell. That state's bonds, charges and core levels are used to choose at most three atoms, within 5.5 Å of the defect. On that structure, r²SCAN, the screened hybrid HSE06 and the GGA PBEsol give each one's binding energy as the difference of two total energies (ΔSCF), without and with a whole core hole. Its electron leaves the cell, the valence electrons relax, and the atoms and the other core electrons are held. The hole has no spin, and there is no spin–orbit coupling. Such an energy holds a constant of the PAW file, so only its shift is given, from a reference in the same supercell. Our own code aligns each cell with the perfect one by its far atoms' core levels, and takes out the potential of a charged defect's images, as Kumagai and Oba's point charges (Phys. Rev. B 89, 195205) in the crystal's calculated static permittivity. Bader charges are from critic2, with the smooth valence density summed in the whole density's basins, so they can differ from all-electron ones. The warm-ups start from neutral atoms' density, which in a charged cell draws a harmless warning from VASP's mixer (BRMIX).", "definitions": "A positive shift is to a higher binding energy. It's that between two peaks of one sample, with one Fermi level, in the limit of few defects. A defect that moves the Fermi level also moves all the peaks together, which isn't counted. A charged defect's own potential is counted, with no screening by free carriers or by a nearby defect of the other sign. The initial-state part is from the Kohn–Sham core level in the ground state, and the screening part is the rest, which is negative where the electrons screen the hole better than at the reference. The final state is the one that an SCF with a closed shell reached, and there are no satellites, widths or intensities. Few atoms lie beside a dilute defect, so a shift doesn't show that its peak could be seen. A small v is a vacancy.", "lab_check": "This method missed its lab check, whose mark was a mean miss of 25%. On 36 shifts of a host's atom with one or two known bonds changed, r²SCAN's mean miss was 0.63 eV, or 56% of the measured shifts' mean size (59% in HSE06 and 52% in PBEsol). Of the 34 that were measured at 0.3 eV or more, it gave 33 the right sign and 1 almost no shift, but it gave the smaller shift of Si–H in silicon the wrong sign. All are lines of O, C, Si, Ge or As, so no metal's line was checked, and none was measured at a lone defect in a bulk crystal. They are of the same bond at a surface, at an interface or in a film, where its strain, screening and charge differ. Our shift was too large in 13 of the 14 where our defect was charged (mostly O–H), and too small in 15 of the 22 where it was neutral. On 6 shifts between two forms of a guest, mostly in heavily doped or implanted samples, r²SCAN's mean miss was 2.55 eV (89%), with every sign right. Most of that miss is from two shifts in SiO₂ between forms of opposite charge, which it made about 2.5 times too large.", "known_error": "In our tests in r²SCAN, a cell about twice as large moved 35 shifts at 16 charged defects by a mean 0.02 eV (1.5% of their mean size) and at most 0.08, and 12 shifts at 6 neutral ones by a mean 0.04 eV (6%) and at most 0.15, at a deep defect in silicon. A cutoff of 600 eV with harder PAW files for the light elements moved 20 shifts by a mean 0.01 eV (0.7%). Like atoms' core levels in the perfect cells differ by up to 0.04 eV, and mostly by under 0.01, so a shift of under 0.1 eV means little. Searching 61 defects again, with three times the random moves, found a lower state at 7 of their 183 stable charges (4%).", "notes": ["In our test on one pair of gas molecules, the frozen core of this PAW file for Ta made the Ta 4f shift 16% larger than all-electron ΔSCF's in PySCF."], "lines": [{"line": "Ta 4f", "atom": "Ta1", "which": "the defect's own Ta", "neighbours_in_r²SCAN": "7 O at 1.91 to 2.22 Å", "Bader_charge_in_r²SCAN_e": 2.92, "against": "the line of Ta_Zr(+1) in the same crystal", "shift_eV": {"r²SCAN": -0.25, "HSE06": -0.26, "PBEsol": -0.24}, "agreement_between_methods": "The three methods agree on the sign. They span 0.02 eV, or 8% of their mean size.", "parts_in_r²SCAN_eV": {"initial_state": -0.27, "screening": 0.02}, "alignment_and_images_included_in_r²SCAN_eV": -0.21, "reference_sites_in_r²SCAN": [{"neighbours": "7 O at 1.94 to 2.22 Å", "Bader_charge_e": 2.94}]}, {"line": "Y 3d", "atom": "Y2", "which": "the defect's own Y", "neighbours_in_r²SCAN": "7 O at 2.16 to 2.33 Å", "Bader_charge_in_r²SCAN_e": 2.23, "against": "the line of Y_Zr(-1) in the same crystal", "shift_eV": {"r²SCAN": 0.25, "HSE06": 0.26, "PBEsol": 0.24}, "agreement_between_methods": "The three methods agree on the sign. They span 0.02 eV, or 8% of their mean size.", "parts_in_r²SCAN_eV": {"initial_state": 0.25, "screening": 0.0}, "alignment_and_images_included_in_r²SCAN_eV": 0.09, "reference_sites_in_r²SCAN": [{"neighbours": "7 O at 2.17 to 2.36 Å", "Bader_charge_e": 2.23}]}, {"line": "O 1s", "atom": "O3", "which": "the O whose bonds the defect changes most, or one of several such, which is on or near a site of its own, 1.9 Å from the nearest part of the defect", "neighbours_in_r²SCAN": "1 Ta at 1.91 Å, 1 Zr at 2.19 Å and 1 Y at 2.23 Å", "Bader_charge_in_r²SCAN_e": -1.25, "against": "the line of O on the same kind of site in the perfect crystal", "shift_eV": {"r²SCAN": 0.12, "HSE06": 0.13, "PBEsol": 0.11}, "shift_from_the_mean_line_of_all_its_sites_eV": {"r²SCAN": -0.1, "HSE06": -0.12, "PBEsol": -0.11}, "agreement_between_methods": "The three methods agree on the sign. They span 0.02 eV, or 17% of their mean size.", "parts_in_r²SCAN_eV": {"initial_state": 0.12, "screening": 0.0}, "alignment_and_images_included_in_r²SCAN_eV": -0.12, "reference_sites_in_r²SCAN": [{"share": 0.5, "neighbours": "4 Zr at 2.15 to 2.27 Å", "Bader_charge_e": -1.36, "shift_from_the_mean_eV": 0.22}, {"is_this_atom's": true, "share": 0.5, "neighbours": "3 Zr at 2.05 to 2.16 Å", "Bader_charge_e": -1.3, "shift_from_the_mean_eV": -0.22}]}], "structure_in_r²SCAN": {"shape": "One Ta lies on a 7-fold site of Zr, with 7 O at 1.91 to 2.22 Å. One Y lies on a 7-fold site of Zr, with 7 O at 2.16 to 2.33 Å. Those two atoms are 3.98 Å apart.", "largest_force_eV_per_Å": 0.03, "triplet_above_the_closed_shell_at_this_structure_and_k_point_eV": 4.22, "nearest_and_most_shifted_atoms": {"columns": "atom, x, y and z (Å from the defect's middle), Bader charge (e), and initial-state shift (eV; O 1s, Ta 4f, Y 3d and Zr 3d) from its own site in the perfect crystal, or for one of the defect's own atoms from its reference", "rows": ["Ta1 1.453 -1.339 -0.220 +2.92 -0.27", "Y2 -1.453 1.339 0.220 +2.23 +0.25", "O3 -0.131 -0.304 -0.507 -1.25 +0.12", "O4 0.317 -2.765 0.472 -1.26 +0.49", "O5 2.095 0.094 1.131 -1.33 +0.27", "O6 2.985 -2.401 -1.142 -1.33 +0.28", "O7 0.749 -1.974 -2.078 -1.28 +0.23", "O8 0.368 2.455 0.571 -1.31 -0.29", "O9 2.573 -2.347 1.407 -1.34 +0.17", "O10 2.516 0.202 -1.419 -1.35 +0.12", "O11 -2.186 2.869 -1.257 -1.36 -0.23", "O12 -0.655 0.604 2.213 -1.30 -0.28", "O13 -3.100 0.134 1.270 -1.37 -0.28", "O14 -2.617 2.921 1.471 -1.36 -0.14", "O15 -2.586 0.205 -1.472 -1.37 -0.13", "Zr16 -1.020 -0.883 -2.420 +2.66 +0.05"]}, "references": {"Ta_Zr(+1)": "One Ta lies on a 7-fold site of Zr, with 7 O at 1.94 to 2.22 Å.", "Y_Zr(-1)": "One Y lies on a 7-fold site of Zr, with 7 O at 2.17 to 2.36 Å."}, "primitive_cell_Å": ["5.1534 0.0000 -0.0098", "0.0000 5.2249 0.0000", "-0.8617 0.0000 5.2606"], "supercell_matrix": [[-1, -2, -1], [1, -2, 1], [-2, 1, 1]], "nearest_image_Å": 12.5}, "run_times": ["r²SCAN relaxation in VASP, with core levels and a triplet's single point, 3 runs (144 atoms): 869 to 1,235 s each on 16 vCPUs (Intel Xeon).", "r²SCAN relaxation of the perfect cell in VASP, with core levels and Bader charges (144 atoms): 405 s on 16 vCPUs (AMD EPYC).", "r²SCAN single point in VASP, and its Bader charges in critic2, 4 runs (144 atoms): 222 to 333 s each on 16 vCPUs (AMD EPYC, Intel Xeon).", "r²SCAN single points without a core hole and with each, in VASP, from a semilocal warm-up, 4 runs (144 atoms): 319 to 1,345 s each on 16 vCPUs (AMD EPYC).", "HSE06 single point without a core hole, in VASP, from a semilocal warm-up, 4 runs (144 atoms): 1,009 to 1,351 s each on 16 vCPUs (AMD EPYC, Intel Xeon).", "HSE06 single point with a core hole, in VASP, from a semilocal warm-up, 7 runs (144 atoms): 1,135 to 2,639 s each on 16 vCPUs (AMD EPYC).", "PBEsol single points without a core hole and with each, in VASP, from a semilocal warm-up, 4 runs (144 atoms): 239 to 879 s each on 16 vCPUs (AMD EPYC).", "PBEsol single point without a core hole, in VASP, from a semilocal warm-up (144 atoms): 140 s on 16 vCPUs (AMD EPYC)."]}